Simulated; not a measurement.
{"formula": "Ca3Cu4Sn7", "space_group": "C2/m", "property": "orbital make-up of the electronic states", "method": {"name": "r²SCAN, with Löwdin's projections of the states", "program": "our DFT code", "known_error": "In our tests on 61 crystals, our DFT code and VASP agreed within 0.05 eV on a centre and 1 point on a share nine times in ten, but another choice of orbitals often changes a share by 10 to 60% of itself, and typically moves a centre by 0.1 eV, or by 0.3 for an early metal's d and 0.7 for a metal's p."}, "notes": ["Our DFT code projects the states on free atoms' orbitals, made orthogonal by Löwdin's method, and our own script averages over energy, so counts and shares are approximate.", "A shell's centre is the mean energy of the middle 80% of its filled states, over all its element's atoms, and its marks are the means around their 10% and 90% points. Its count includes its share of the bonds, so a formally empty shell has one too.", "Energies are from the Fermi level, and states are counted down to −12 eV, or −17 for Sn 5s and Sn 5p. A shell may have gaps between its marks, so its centre is a mean and needn't be a level. Weight in a distant band can pull a mark far out, and the centre too.", "Densities of states are of both spins, and are converged to about 5%, except beside narrow peaks and in dips. Those at the Fermi level are averaged over about 0.1 eV, so beside a steep edge they take in its tail.", "The rest of the states lies in shells that aren't named, such as most elements' outer s, or in no orbital, as between the atoms. Most metals' empty p shells aren't projected on, so their neighbours' counts and shares take in part of that weight.", "The empty d shell of Ca is projected on for the shares, and not for the counts.", "The d shell of Ca is wide enough to take in part of the neighbours' states, so its weight at the Fermi level can be too high.", "These states are calculated without spin–orbit coupling, which would split Sn 5p.", "The remaining notes are on the crystal's structure and ground state.", "r²SCAN puts grey tin, the reference for Sn, about 0.1 eV per atom too far below white tin, the metal (against the real difference in Mehl et al., arXiv:2010.07168). So a metal's formation energy can be about 0.1 eV too high for each Sn atom, as our fit to measured intermetallics also finds, with a wide scatter. That changes its energy above the hull only where elemental Sn is a competing phase."], "structure": {"cell": {"a": 16.869, "b": 4.345, "c": 10.231, "beta": 123.4}, "sites": [["Ca", "2a", 0, 0, 0], ["Ca", "4i", 0.3214, 0, 0.3157], ["Cu", "4i", 0.1306, 0, 0.8653], ["Cu", "4i", 0.3473, 0, 0.7263], ["Sn", "2c", 0, 0, 0.5], ["Sn", "4i", 0.1722, 0, 0.4354], ["Sn", "4i", 0.3114, 0, 0.9443], ["Sn", "4i", 0.4906, 0, 0.2521]], "relaxed_in": "r²SCAN", "starting_structure": "a calculated one from the Alexandria database"}, "values": {"filled_shells": {"Cu 3d": {"electrons_per_atom": 9.8, "centre_eV": -3.34, "lower_mark_eV": -4.0, "upper_mark_eV": -2.6}, "Sn 5s": {"electrons_per_atom": 1.6, "centre_eV": -7.25, "lower_mark_eV": -9.9, "upper_mark_eV": -2.1}, "Sn 5p": {"electrons_per_atom": 3.1, "centre_eV": -2.95, "lower_mark_eV": -6.9, "upper_mark_eV": -0.6}}, "states_at_the_fermi_level_per_eV_per_atom": 0.28, "mean_states_per_eV_per_atom_in_ranges_from_the_fermi_level": {"−1.5 to 0 eV": 0.43, "−0.3 to 0 eV": 0.34, "0 to 0.3 eV": 0.28, "0 to 1.5 eV": 0.32}, "shares_at_the_fermi_level_percent": {"Sn 5p": 54, "Ca 3d": 19, "Sn 5s": 9, "Cu 3d": 7, "the rest": 11}, "states_at_the_fermi_level_per_eV_per_atom_of_its_element": {"Ca 3d": 0.26, "Cu 3d": 0.071, "Sn 5s": 0.05, "Sn 5p": 0.31}}, "ground_state": {"method": "r²SCAN", "program": "our DFT code", "energy_above_hull_meV_per_atom": 57, "magnetic_order": "none"}, "notes_on_the_results": {"notes": ["Within 1.5 eV of the Fermi level the density of states, per eV and atom and averaged over about 0.1 eV, is highest (0.50) at −1.05 eV. Within 1.5 eV of the Fermi level it is lowest (0.27) at +0.30 eV."]}, "run_times": {"this_property": ["Our DFT code, r²SCAN single point with density of states, 2 runs (14 atoms, 9×9×9 k-mesh, 17×17×17 k-mesh for the density of states): 4.5 to 5.5 min each on 16 vCPUs.", "Of these, the runs added for the analysis of the shells (methods run: r²SCAN) used 88 vCPU-minutes.", "Of these, the runs added for the analysis of the Fermi level (methods run: r²SCAN) used 73 vCPU-minutes.", "A calculation may also rest on runs that weren't added for it."]}}